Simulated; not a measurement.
{"formula": "Ge(SO3)2", "space_group": "P2_1/c", "property": "point defect", "of": {"defect": "C on O's site", "site": ["O", "4e", 0.2771, 0.1717, 0.9733]}, "method": {"name": "HSE06 supercell at one k-point, with the atoms held where r²SCAN left them after a search in PBEsol, and corrected for its size", "program": "VASP 6.6.1, with our DFT code for the band gap and the permittivities, and pydefect 0.10.1 for the correction", "known_error": "Only two deep acceptors' levels were checked, which were 0.06 and 0.13 eV deeper than measured; it binds localised holes less deeply than our study in r²SCAN, by up to 2 eV in the widest gaps."}, "notes": ["VASP then ran HSE06 on six of the defect's structures and on the perfect cell, with the atoms held. Those are the states that were stable in r²SCAN or might become so, and the hybrid hasn't tested any other charge. The valence-band top is the perfect cell's highest level, moved by r²SCAN's step from its k-point to the true top, and the gap of 5.1 eV is HSE06's by our DFT code.", "The remaining notes are on the crystal's structure and ground state.", "The gap in r²SCAN is typically 20 to 30% too narrow, by our tests."], "caution": "Some of these results are doubtful; see the notes after them.", "values": {"host_band_gap_eV": 5.07, "stable_charges": null, "transition_levels": [{"charges": "+4/+1", "above_valence_band_eV": null, "below_conduction_band_eV": null}, {"charges": "+1/0", "above_valence_band_eV": 2.58, "below_conduction_band_eV": 2.49}, {"charges": "0/-1", "above_valence_band_eV": 4.06, "below_conduction_band_eV": 1.01}, {"charges": "-1/-2", "above_valence_band_eV": 4.51, "below_conduction_band_eV": 0.56}]}, "structure": {"cell": {"a": 4.907, "b": 6.643, "c": 8.67, "beta": 123.88}, "sites": [["Ge", "2a", 0, 0, 0], ["S", "4e", 0.32, 0.1866, 0.8086], ["O", "4e", 0.206, 0.0934, 0.2457], ["O", "4e", 0.2771, 0.1717, 0.9733], ["O", "4e", 0.3035, 0.7152, 0.5857]], "relaxed_in": "r²SCAN", "starting_structure": "a guess, made by putting other elements into another crystal's structure, and relaxing or resizing it with learned potentials"}, "ground_state": {"method": "r²SCAN", "program": "our DFT code", "energy_above_hull_meV_per_atom": 32, "magnetic_order": "none"}, "notes_on_the_results": {"notes": ["Charges from +4 to −2 were calculated, in a supercell of 72 atoms whose images lie 9.8 Å apart. There, at one mean-value k-point, away from Γ, VASP relaxed 26 defect structures with PBEsol, and then, with r²SCAN, the best at each charge that the defect held. A relaxation stops, often at its first step in the second functional, once it is predicted to gain under 4 meV more in the first or 8 meV in the second, and that gain is counted. One that runs out of steps may have up to 50 meV left. The size correction (after Kumagai and Oba) uses a static permittivity of 6.0 to 8.7 by axis. Of three sites it is on the one that is lowest at a charge of −2, by 0.10 and 0.32 eV in PBEsol. Its other charges were started only there, and on another site its levels may differ.", "As the Fermi level rises through the gap, the defect's charge seems to go from +4 to +1, then 0, then −1, then −2. (+4/+1) isn't settled: at a charge of +3, its electron might trap itself in so polar a crystal, and no distortion that would trap it was calculated. The charge of +1 may not be stable at all, since the state at a charge of +2 may lie lower. (+1/0) lies 2.58 eV above the valence-band top and 2.49 eV below the conduction-band bottom. (0/−1) lies 4.06 eV above the valence-band top and 1.01 eV below the conduction-band bottom. (−1/−2) lies 4.51 eV above the valence-band top and 0.56 eV below the conduction-band bottom.", "Counting from the valence-band top, the study from r²SCAN's energies, in the same gap, has (+4/+1) unsettled at 1.09 eV; (+1/0) at 2.52 eV; (0/−1) unsettled at 3.99 eV; (−1/−2) at 4.40 eV. That study's energy at a charge of −1 isn't plain r²SCAN's, whose self-interaction tends to spread a carrier. The trapped hole's energy is taken from its orbital, as calculated in the same structure without that carrier.", "At a charge of −2, it has 1 S at 1.59 Å and 1 Ge at 1.88 Å, where O had 1 S at 1.56 Å and 1 Ge at 1.89 Å, and lies 0.3 Å off the site. At a charge of −1, with one unpaired electron and 62% of the atoms' spin on one C, it has 1 S at 1.57 Å and 1 Ge at 1.87 Å, where O had 1 S at 1.56 Å and 1 Ge at 1.89 Å. At a charge of 0, it has 1 O at 1.18 Å and 1 Ge at 1.99 Å, where O had 1 S at 1.56 Å and 1 Ge at 1.89 Å (of which 1 S is now 1.95 Å away), and lies 0.7 Å off the site, and one O atom has moved 2.2 Å off its site. At a charge of +1, with one unpaired electron and 57% of the atoms' spin on one S, it has 1 O at 1.18 Å and 1 Ge at 1.99 Å, where O had 1 S at 1.56 Å and 1 Ge at 1.89 Å (of which 1 S is now 1.94 Å away), and lies 0.8 Å off the site, and one O atom has moved 1.8 Å off its site. At a charge of +4, it has 1 O at 1.13 Å, where O had 1 S at 1.56 Å and 1 Ge at 1.89 Å (of which 1 Ge is now 2.26 Å away and 1 S is now 3.04 Å away), and lies 0.7 Å off the site, and one S atom has moved 1.4 Å away from the defect's site.", "At a charge of −1, HSE06 leaves a force of 1.1 eV/Å, net of any in the perfect cell, on an atom, so that state might gain up to some tenths of an eV by relaxing. With self-interaction taken out, the study in r²SCAN traps a hole 4.40 eV from the valence-band top, at a charge of −1. Methods can differ by half an eV or more on such a carrier, even on one structure.", "These further numbers aren't settled. By HSE06's own states, at +4, +1, 0, −1 and −2, (+4/+1) lies 1.04 eV above the valence-band top.", "No charge more positive than +4 was calculated, though it may reach one, so a level may be missing. Only the nearest neighbours are listed, so longer bonds may be left out.", "HSE06 often makes so wide a gap too narrow, by a few tenths of an eV or, in the widest, by over 2 eV, so levels may lie further from one edge or both than is given, and one just inside the true gap may be missed."]}, "run_times": {"this_property": ["Our DFT code, r²SCAN single point (18 atoms, 48 k-points): 13 s on 4 vCPUs (Intel Xeon).", "Our DFT code, HSE06 single point with band energies (18 atoms, 24 k-points, bands at 1 k-point): 39 s on 16 vCPUs (AMD EPYC).", "Our DFT code, r²SCAN single point with band energies (18 atoms, 72 k-points, bands at 4 k-points): 13 s on 4 vCPUs (AMD EPYC).", "Our DFT code, r²SCAN DFPT Γ-point phonons, permittivity and Born charges with their ground state (18 atoms, 48 k-points, further k-points of its own for the field's response): 35 s on 16 vCPUs (AMD EPYC).", "pydefect, finite-size charge corrections, 41 runs: 2 to 4 s each on 4 vCPUs, summing to 1.7 min.", "Its runs, timed or not, include those on the perfect crystal, and the semilocal search for the defect's structures."]}}